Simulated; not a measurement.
{"formula": "Ta2Fe3Si", "space_group": "P6_3/mmc", "property": "magnetic moments under pressure", "method": {"name": "r²SCAN, from cells of slightly less and more volume with the shape and atoms relaxed, at 0 K", "program": "dft", "known_error": "In our tests of r²SCAN on three strongly magnetic metals, the net moment's fall with pressure was within 12% of the measured one in two of them, but three times too small in YFe₂, and in 29 crystals whose d ln m/d ln V was 1 or more, another meta-GGA found no magnetic order in half, and typically differed by a factor of two in the rest."}, "notes": ["The values leave out spin–orbit coupling.", "The remaining notes are on the crystal's structure and ground state.", "r²SCAN can give a metal moments that are too large, or that the real one lacks, and can choose the wrong order."], "structure": {"cell": {"a": 4.802, "c": 7.917}, "sites": [["Ta", "4f", "1/3", "2/3", 0.0625], ["Fe", "6h", 0.8298, 0.6596, 0.25], ["Si", "2a", 0, 0, 0]], "relaxed_in": "r²SCAN", "starting_structure": "a calculated one from the Open Quantum Materials Database"}, "values": {"log_moment_slope_with_log_volume": 2.13, "hydrostatic_bulk_modulus_GPa": 203}, "ground_state": {"method": "r²SCAN", "program": "dft", "energy_above_hull_meV_per_atom": 0, "magnetic_order": "antiferromagnetic"}, "notes_on_the_results": {"notes": ["With 2% less and more volume (steps of 0.02 in ln V), and the shape and atoms relaxed, in the same magnetic order, the pressure changes by +4.27 and −3.86 GPa, which is a bulk modulus of 203 GPa. Each 1% of volume changes a by 0.31% and c by 0.37%.", "The integral of the spin density's size, which is 1.22 μB per atom, changes by −4.26% when squeezed and by +4.27% when stretched, so d ln m/d ln V is 2.13."]}, "run_times": {"this_property": ["r²SCAN relaxation in a fixed cell, 5 runs (12 atoms, 700 k-points, spin-polarised): from 27 s (2 steps) to 41 s (3 steps) on 16 vCPUs (AMD EPYC), summing to 2.7 min."]}}